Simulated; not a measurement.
{"formula": "Au3Si", "space_group": "Pmmn", "property": "Bader charges", "method": {"name": "r²SCAN, with Bader's analysis of the density", "program": "our DFT code", "known_error": "In our tests on over 100 crystals, our DFT code's and VASP's mean charges of an element differed by 0.01 e in the median, and by about 0.3 e at most, in perchlorates, where our DFT code's match a calculation with all the electrons."}, "notes": ["Sites are numbered by element in the order of the structure's list, and are given only where an element's atoms differ by 0.05 e or more.", "A Bader charge is not an oxidation state: in a salt it's usually smaller, and in an alloy it also counts how the atoms share the space.", "Our own script averages the atoms' charges, and gives any maximum of the density on a bond between two like atoms of a non-metal or metalloid to those atoms.", "Electrons between the atoms, as in an electride, count as an atom's unless the density has a maximum there.", "The values leave out spin–orbit coupling."], "caution": "The crystal's structure or ground state is in some doubt; see the notes after the results.", "values": {"mean_charges_e": {"Au": -0.3, "Si": 0.89}, "charges_of_unlike_sites_e": {"Au1": -0.37, "Au2": -0.26}, "mean_basin_volumes_Å3": {"Au": 19.5, "Si": 12.1}}, "structure": {"origin_choice": 2, "cell": {"a": 3.388, "b": 7.177, "c": 5.803}, "sites": [["Au", "2a", 0.25, 0.25, -0.0032], ["Au", "4e", 0.25, -0.0524, 0.6904], ["Si", "2b", 0.25, 0.75, 0.3229]], "relaxed_in": "r²SCAN", "starting_structure": "a guess, made by putting other elements into a known structure and scaling its cell"}, "ground_state": {"method": "r²SCAN", "program": "our DFT code", "energy_above_hull_meV_per_atom": 62, "magnetic_order": "none"}, "notes_on_the_results": {"notes": ["The remaining notes are on the crystal's structure and ground state.", "The crystal's relaxation moved far from the starting structure.", "Another structure of this formula, one from Alexandria in space group Pnma, lies 27 meV per atom below the crystal."]}, "run_times": {"this_property": ["Our DFT code, r²SCAN single point with Bader charges (8 atoms, 600 k-points): 30 s on 4 vCPUs (AMD EPYC)."]}}